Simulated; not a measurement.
{"series": "Single impacts of Ar at 25 eV on Si(100)-(2×1), with one OH and one H on each dimer, and every OH on the same side of the row, after 3.4 exchanges per nm² of OH for F, along the normal", "what_changes": "the aim", "about": "These values are gathered from the members' own records, and the series may have further members that aren't given here. A pair of members is compared in the methods that have both. The methods disagree on it if two put it in opposite orders, each by more than any stated margin, and it's otherwise too close to tell if one is within that margin. Signs are counted likewise. A percentage is null where the mean size is within the margin. Agreement between methods doesn't show that they're right.", "quantities": [{"quantity": "the share of its energy that the projectile takes away, in %", "methods_and_checks": ["Each value is from one trajectory of a neutral atom into a slab at rest, by Born–Oppenheimer dynamics in VASP in the functional that is named. It hasn't been checked against measurements. The periodic cells are small, which can change what leaves and the damage. Such cells were tested against much larger ones with Ar, on a learned potential. Where either cell lost an atom off its top, both lost as many in about 70%. The counts of broken bonds differed by 28% of their mean. Bonds are judged by distance."], "members": [{"member": "a point 0.1 Å from the highest Si atom", "note": "In r²SCAN: The Ar is reflected, and keeps 1.13 eV (4.5% of its energy). Nothing else leaves within 487 fs. Once relaxed, atoms of the slab that have moved by over 1 Å: 3 Si and 1 H (the deepest began 2.7 Å beneath the host's top), of which 1 took a like atom's place. The furthest move is 6.37 Å. Bonds between its remaining atoms that are broken: 6 Si–Si and 1 Si–H. New ones: 7 Si–Si and 1 Si–H (1.71 to 2.53 Å). Its own record lists a doubt.", "r²SCAN": 4.5}, {"member": "point 1 of an evenly scattered sequence", "note": "In r²SCAN: The Ar is reflected, and keeps 2.46 eV (9.8% of its energy). Nothing else leaves within 428 fs. No bond is left broken or new. Its own record lists a doubt.", "r²SCAN": 9.8}]}, {"quantity": "the projectile's greatest depth beneath the host's highest atom, in Å", "methods_and_checks": ["Each value is from one trajectory of a neutral atom into a slab at rest, by Born–Oppenheimer dynamics in VASP in the functional that is named. It hasn't been checked against measurements."], "members": [{"member": "a point 0.1 Å from the highest Si atom", "note": "Its own record lists a doubt.", "r²SCAN": -0.64}, {"member": "point 1 of an evenly scattered sequence", "note": "Its own record lists a doubt.", "r²SCAN": 1.18}]}, {"quantity": "the greatest kinetic energy of any of the slab's atoms, in eV", "methods_and_checks": ["Each value is from one trajectory of a neutral atom into a slab at rest, by Born–Oppenheimer dynamics in VASP in the functional that is named. It hasn't been checked against measurements."], "members": [{"member": "a point 0.1 Å from the highest Si atom", "note": "Its own record lists a doubt.", "r²SCAN": 14.45}, {"member": "point 1 of an evenly scattered sequence", "note": "Its own record lists a doubt.", "r²SCAN": 3.33}]}, {"quantity": "the potential energy at the step with the greatest force on the projectile, in eV", "methods_and_checks": ["Single points in VASP on structures from one r²SCAN trajectory for each member, counted from the slab at rest and the projectile far away. All the methods share those structures, and what an impact leaves is partly chance, so their agreement doesn't make a jump between members a trend. No such energy has been checked against a measurement."], "members": [{"member": "a point 0.1 Å from the highest Si atom", "note": "Its own record lists a doubt.", "r²SCAN": 11.43, "r²SCAN+rVV10": 11.26, "PBEsol": 10.67, "RPBE": 11.8}, {"member": "point 1 of an evenly scattered sequence", "note": "Its own record lists a doubt.", "r²SCAN": 8.69, "r²SCAN+rVV10": 8.51, "PBEsol": 7.98, "RPBE": 9.1}], "agreement": {"margin": 0.2, "all methods": {"on_each_member's_sign": {"agree": 2, "disagree": 0}, "on_each_pair's_order": {"agree": 1, "disagree": 0}}, "r²SCAN+rVV10 against r²SCAN": {"on_each_member's_sign": {"agree": 2, "disagree": 0}, "on_each_pair's_order": {"agree": 1, "disagree": 0}, "mean_difference": -0.175, "mean_absolute_difference_as_percent_of_the_mean_size": 1.7, "mean_absolute_difference_in_changes_between_members_as_percent_of_their_mean_size": 0.4}, "PBEsol against r²SCAN": {"on_each_member's_sign": {"agree": 2, "disagree": 0}, "on_each_pair's_order": {"agree": 1, "disagree": 0}, "mean_difference": -0.735, "mean_absolute_difference_as_percent_of_the_mean_size": 7.3, "mean_absolute_difference_in_changes_between_members_as_percent_of_their_mean_size": 1.8}, "RPBE against r²SCAN": {"on_each_member's_sign": {"agree": 2, "disagree": 0}, "on_each_pair's_order": {"agree": 1, "disagree": 0}, "mean_difference": 0.39, "mean_absolute_difference_as_percent_of_the_mean_size": 3.9, "mean_absolute_difference_in_changes_between_members_as_percent_of_their_mean_size": 1.5}}}]}